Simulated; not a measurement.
{"formula": "KBeMnS3", "space_group": "Cmcm", "property": "band gap", "method": {"name": "HSE06, without phonons or spin–orbit coupling", "program": "dft", "known_error": "In our tests on 44 magnetic insulators of 3d metals, HSE06 missed the measured gap, mostly an edge of absorption, by 0.7 eV on average, and was usually too wide."}, "notes": ["Whether the gap is direct is judged in the zone of the magnetic cell, which is twice as large as the crystal's primitive cell and folds its bands.", "HSE06 can hold up moments and open a false gap in a compound that is really a metal, as many with one d electron or a mixed valence are.", "The remaining notes are on the crystal's structure and ground state.", "r²SCAN can choose the wrong magnetic order, or give one to a crystal that really has none."], "values": {"band_gap_eV": 1.22, "gap_type": "indirect, but nearly direct", "least_direct_gap_eV": 1.23}, "structure": {"cell": {"a": 3.5, "b": 13.92, "c": 10.023}, "sites": [["K", "4c", 0, 0.2532, 0.25], ["Be", "4c", 0, 0.5218, 0.25], ["Mn", "4a", 0, 0, 0], ["S", "4c", 0, 0.9371, 0.25], ["S", "8f", 0, 0.3952, 0.5705]], "relaxed_in": "r²SCAN", "starting_structure": "a calculated one from the Open Quantum Materials Database"}, "ground_state": {"method": "r²SCAN", "program": "dft", "energy_above_hull_meV_per_atom": 13, "band_gap_eV": 0.45, "magnetic_order": "antiferromagnetic"}, "run_times": {"this_property": ["HSE06 single point with band energies (24 atoms, 12 k-points, bands at 7 k-points, spin-polarised): 59 s on 16 vCPUs (Intel Xeon)."]}}